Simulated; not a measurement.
{"formula": "Na2NbF6", "space_group": "P4_2/mnm", "property": "infrared spectrum", "method": {"name": "r²SCAN, from the harmonic vibrations at Γ and the Born charges, with those charges from Berry phases, and with the electronic permittivity in HSE06", "program": "dft", "known_error": "In our tests of r²SCAN on 200 measured infrared and Raman lines of 41 crystals, half of the frequencies were within 1.6% and nine in ten within 7%, soft ones worst, but no intensity was compared with a measurement; none of those tests was on a magnet."}, "notes": ["In our tests HSE06's electronic permittivity was 5% below the measured one in MnO, and 7 to 25% below PBEsol+U's in four oxides.", "By symmetry, the optical modes are 4A1g + 2B1g + 4B2g + 6Eg, seen in Raman spectra alone; 4A2u + 8Eu, seen in infrared spectra alone; and A1u + 2A2g + 5B1u + B2u, seen in neither.", "Only a few kinds of bond are examined in naming a mode's motion, so it may also stretch others.", "The lines are at their harmonic, transverse frequencies, and a negative one is imaginary. Stability away from Γ wasn't calculated. Intensities are areas, averaged over directions and for a mole of the formula as it's written. A relative one has the largest as 100, and is null where symmetry forbids the line. Brackets give the direction of the field that is absorbed. Only the main shares of the kinetic energy are given.", "The remaining notes are on the crystal's structure and ground state.", "r²SCAN can choose the wrong magnetic order, or give one to a crystal that really has none."], "caution": "Some of these results are doubtful; see the notes after them.", "values": {"infrared_active_lines": 12, "strongest_line_cm-1": null, "as_calculated_for_the_unstable_structure": {"strongest_line_cm-1": 491, "its_intensity_km_per_mol": 626, "total_intensity_km_per_mol": 2222, "highest_polar_longitudinal_frequency_cm-1": 617, "lines": [{"frequency_cm-1": -99, "symmetry": "B1g", "relative_intensity": null, "raman_active": true, "kinetic_energy": "F 100%", "motion": "bends NbF₆ groups"}, {"frequency_cm-1": -56, "symmetry": "A2g", "relative_intensity": null, "raman_active": false, "kinetic_energy": "F 100%", "motion": "bends NbF₆ groups"}, {"frequency_cm-1": 57, "symmetry": "B1g", "relative_intensity": null, "raman_active": true, "kinetic_energy": "F 100%", "motion": "turns NbF₆ groups"}, {"frequency_cm-1": 63, "symmetry": "Eu (⊥ c)", "relative_intensity": 0, "raman_active": false, "kinetic_energy": "Nb 47%, F 45%", "motion": "shifts NbF₆ groups"}, {"frequency_cm-1": 71, "symmetry": "A2g", "relative_intensity": null, "raman_active": false, "kinetic_energy": "F 100%", "motion": "turns NbF₆ groups"}, {"frequency_cm-1": 88, "symmetry": "Eg", "relative_intensity": null, "raman_active": true, "kinetic_energy": "F 50%, Na 50%"}, {"frequency_cm-1": 98, "symmetry": "B1u", "relative_intensity": null, "raman_active": false, "kinetic_energy": "Nb 53%, F 39%", "motion": "shifts NbF₆ groups"}, {"frequency_cm-1": 111, "symmetry": "Eg", "relative_intensity": null, "raman_active": true, "kinetic_energy": "F 89%", "motion": "turns NbF₆ groups"}, {"frequency_cm-1": 114, "symmetry": "A1u", "relative_intensity": null, "raman_active": false, "kinetic_energy": "F 100%", "motion": "bends NbF₆ groups"}, {"frequency_cm-1": 130, "symmetry": "Eu (⊥ c)", "relative_intensity": 32, "raman_active": false, "kinetic_energy": "Na 55%, F 42%"}, {"frequency_cm-1": 146, "symmetry": "B2u", "relative_intensity": null, "raman_active": false, "kinetic_energy": "F 100%", "motion": "bends NbF₆ groups"}, {"frequency_cm-1": 158, "symmetry": "Eu (⊥ c)", "relative_intensity": 7, "raman_active": false, "kinetic_energy": "F 85%", "motion": "bends NbF₆ groups"}, {"frequency_cm-1": 159, "symmetry": "B1u", "relative_intensity": null, "raman_active": false, "kinetic_energy": "Na 52%, F 46%"}, {"frequency_cm-1": 181, "symmetry": "Eg", "relative_intensity": null, "raman_active": true, "kinetic_energy": "Na 63%, F 37%"}, {"frequency_cm-1": 194, "symmetry": "Eu (⊥ c)", "relative_intensity": 4, "raman_active": false, "kinetic_energy": "F 52%, Nb 36%", "motion": "bends NbF₆ groups"}, {"frequency_cm-1": 207, "symmetry": "B2g", "relative_intensity": null, "raman_active": true, "kinetic_energy": "Na 58%, F 42%"}, {"frequency_cm-1": 211, "symmetry": "A1g", "relative_intensity": null, "raman_active": true, "kinetic_energy": "Na 75%, F 25%"}, {"frequency_cm-1": 220, "symmetry": "Eg", "relative_intensity": null, "raman_active": true, "kinetic_energy": "F 89%", "motion": "bends NbF₆ groups"}, {"frequency_cm-1": 222, "symmetry": "A2u (∥ c)", "relative_intensity": 26, "raman_active": false, "kinetic_energy": "Na 81%"}, {"frequency_cm-1": 224, "symmetry": "Eu (⊥ c)", "relative_intensity": 0, "raman_active": false, "kinetic_energy": "F 45%, Na 41%", "motion": "bends NbF₆ groups"}, {"frequency_cm-1": 228, "symmetry": "A2u (∥ c)", "relative_intensity": 1, "raman_active": false, "kinetic_energy": "F 91%", "motion": "bends NbF₆ groups"}, {"frequency_cm-1": 258, "symmetry": "Eg", "relative_intensity": null, "raman_active": true, "kinetic_energy": "Na 64%, F 36%"}, {"frequency_cm-1": 262, "symmetry": "B1u", "relative_intensity": null, "raman_active": false, "kinetic_energy": "F 60%, Na 38%", "motion": "bends NbF₆ groups"}, {"frequency_cm-1": 271, "symmetry": "Eu (⊥ c)", "relative_intensity": 17, "raman_active": false, "kinetic_energy": "Na 58%, F 39%"}, {"frequency_cm-1": 271, "symmetry": "A1g", "relative_intensity": null, "raman_active": true, "kinetic_energy": "F 76%, Na 24%", "motion": "bends NbF₆ groups"}, {"frequency_cm-1": 312, "symmetry": "B2g", "relative_intensity": null, "raman_active": true, "kinetic_energy": "F 60%, Na 40%", "motion": "bends NbF₆ groups"}, {"frequency_cm-1": 318, "symmetry": "B1u", "relative_intensity": null, "raman_active": false, "kinetic_energy": "F 90%", "motion": "bends NbF₆ groups"}, {"frequency_cm-1": 320, "symmetry": "A2u (∥ c)", "relative_intensity": 12, "raman_active": false, "kinetic_energy": "F 84%, Nb 15%", "motion": "bends NbF₆ groups"}, {"frequency_cm-1": 483, "symmetry": "Eg", "relative_intensity": null, "raman_active": true, "kinetic_energy": "F 99%", "motion": "stretches Nb–F antisymmetrically"}, {"frequency_cm-1": 491, "symmetry": "Eu (⊥ c)", "relative_intensity": 100, "raman_active": false, "kinetic_energy": "F 74%, Nb 25%", "motion": "stretches Nb–F antisymmetrically"}, {"frequency_cm-1": 495, "symmetry": "A1g", "relative_intensity": null, "raman_active": true, "kinetic_energy": "F 100%", "motion": "stretches Nb–F antisymmetrically"}, {"frequency_cm-1": 500, "symmetry": "A2u (∥ c)", "relative_intensity": 85, "raman_active": false, "kinetic_energy": "F 68%, Nb 32%", "motion": "stretches Nb–F antisymmetrically"}, {"frequency_cm-1": 502, "symmetry": "B2g", "relative_intensity": null, "raman_active": true, "kinetic_energy": "F 99%", "motion": "stretches Nb–F antisymmetrically"}, {"frequency_cm-1": 531, "symmetry": "Eu (⊥ c)", "relative_intensity": 71, "raman_active": false, "kinetic_energy": "F 73%, Nb 27%", "motion": "stretches Nb–F antisymmetrically"}, {"frequency_cm-1": 596, "symmetry": "A1g", "relative_intensity": null, "raman_active": true, "kinetic_energy": "F 100%", "motion": "stretches Nb–F symmetrically"}, {"frequency_cm-1": 599, "symmetry": "B2g", "relative_intensity": null, "raman_active": true, "kinetic_energy": "F 100%", "motion": "stretches Nb–F symmetrically"}, {"frequency_cm-1": 599, "symmetry": "B1u", "relative_intensity": null, "raman_active": false, "kinetic_energy": "F 65%, Nb 34%", "motion": "stretches Nb–F antisymmetrically"}]}}, "structure": {"cell": {"a": 4.997, "c": 10.28}, "sites": [["Na", "4e", 0, 0, 0.3326], ["Nb", "2a", 0, 0, 0], ["F", "4f", 0.275, 0.275, 0], ["F", "8j", 0.3142, 0.3142, 0.3517]], "relaxed_in": "r²SCAN", "starting_structure": "a measured one from the Crystallography Open Database"}, "ground_state": {"method": "r²SCAN", "program": "dft", "energy_above_hull_meV_per_atom": 8, "magnetic_order": "ferromagnetic", "kind_of_order_is_decided_in_this_method": false}, "notes_on_the_results": {"notes": ["The second strongest line, at 500 cm⁻¹, is 85% as strong as the strongest, so a small error could make them change places. No line or strength counts as a value, since the structure is unstable.", "The Born charges, as means over directions and each element's atoms, are 1.12 for Na, 4.13 for Nb and −1.06 for F. A line's dipole needn't follow from the mean Born charges, since their principal values run from −1.98 to −0.63 for F.", "An imaginary frequency means that in r²SCAN the crystal would distort along that vibration. Moving the atoms along the vibration at 99i cm⁻¹ would lower the space group to Pnnm.", "The remaining notes are on the crystal's structure and ground state.", "The magnetic order is undecided, since the lowest states are too close to rank with confidence.", "Without a U, the gap in r²SCAN of a compound with moments on an open d shell can be several times too narrow."]}, "run_times": {"this_property": ["r²SCAN finite-difference Γ-point phonons with their ground state (18 atoms, 100 k-points, spin-polarised): 6.8 min on 16 vCPUs (Intel Xeon).", "r²SCAN single point with Berry-phase polarisation, 13 runs (18 atoms, 256 k-points, spin-polarised): 15 s to 1.9 min each on 16 vCPUs, summing to 10 min.", "HSE06 single point (18 atoms, 36 k-points, spin-polarised): 41 s on 16 vCPUs (Intel Xeon).", "HSE06 DFPT permittivity and Born charges with their ground state (18 atoms, 36 k-points, further k-points of its own for the field's response, spin-polarised): 5.7 min on 32 vCPUs (Intel Xeon).", "Together these used 7.8 vCPU-hours."]}}